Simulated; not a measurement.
{"formula": "CrFe2Ir", "space_group": "I-4m2", "property": "plasma frequency and Fermi velocity", "method": {"name": "r²SCAN", "program": "The DFT code and BoltzTraP2 26.3.1", "known_error": "In our tests on 28 metals, its plasma frequencies missed the measured ones by 13% in the median and were mostly too high, most of all in the magnets Fe and FeSn, at 1.7 and 2.6 times the measured."}, "notes": ["BoltzTraP2 interpolated the bands from 330 irreducible k-points. The sums over the Fermi surface are at 300 K, without spin–orbit coupling. The plasma frequency is Drude's, unscreened. All electrons are taken to have one mean free path λ, which isn't calculated. Correlations that make electrons heavier are left out.", "These are the figures of the magnetic order that is given, and can change much with that order.", "The remaining notes are on the crystal's structure and ground state.", "r²SCAN puts the magnetic metals Cr, Fe and Co too low in energy beside many of their compounds, so one that has been made can seem unstable, most of all where that element is among its competing phases.", "r²SCAN can give a metal moments that are too large, or that the real one lacks, and can choose the wrong order."], "values": {"plasma_frequency_eV": 4.09, "rms_fermi_velocity_1e5_m_per_s": 3.83, "resistivity_times_mean_free_path_1e-16_ohm_m2": 13.6, "lowest_plasma_frequency_eV": 3.8, "highest_plasma_frequency_eV": 4.61, "resistivity_times_mean_free_path_along_best_axis_1e-16_ohm_m2": 11.5, "resistivity_times_mean_free_path_along_worst_axis_1e-16_ohm_m2": 15.0, "spin_polarisation_of_current_percent": 22}, "structure": {"cell": {"a": 3.703, "c": 7.572}, "sites": [["Cr", "2a", 0, 0, 0], ["Fe", "2b", 0, 0, 0.5], ["Fe", "2c", 0, 0.5, 0.25], ["Ir", "2d", 0, 0.5, 0.75]], "relaxed_in": "r²SCAN", "starting_structure": "a calculated one from the Alexandria database"}, "ground_state": {"method": "r²SCAN", "program": "dft", "energy_above_hull_meV_per_atom": 62, "magnetic_order": "ferrimagnetic"}, "notes_on_the_results": {"notes": ["The plasma frequency is 3.80 eV in the ab plane and 4.61 along c, with a root mean square of 4.09.", "The resistivity times λ is 15.0 × 10⁻¹⁶ Ω m² in the ab plane and 11.5 along c, with a harmonic mean of 13.6.", "The mean plasma frequency is 3.19 eV for the majority spin and 2.55 eV for the minority spin, which add in squares. In these sums the two spins have 0.17 and 0.40 states per eV and atom, with root-mean-square velocities of 5.44 and 2.86 × 10⁵ m/s. With one relaxation time, the current's spin polarisation is 22%, in favour of the majority spin."]}, "run_times": {"this_property": ["r²SCAN single point with band energies (4 atoms, 3,888 k-points, bands at 153 k-points, spin-polarised): 40 s on 4 vCPUs (AMD EPYC).", "r²SCAN single point with band energies, 2 runs (4 atoms, 3,888 k-points, spin-polarised): 14 s (bands at 330 k-points) and 14 s (bands at 320 k-points) on 16 vCPUs (AMD EPYC).", "BoltzTraP2, band interpolation and Boltzmann transport, 2 runs (4 atoms, 9 bands): 10 s (153 irreducible k-points) and 12 s (330 irreducible k-points) on 4 vCPUs (AMD EPYC).", "Together these used 12 vCPU-minutes."]}}